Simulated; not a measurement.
{"material": "amorphous Be₀.₇Y₀.₃O₁.₁₅ on monolayer MoS₂", "family": "amorphous insulators on monolayer channels", "design": {"channel": "MoS2", "host": "Be", "guest": "Y", "share": 0.3, "nitrogen": 0}, "what": "one cell of amorphous Be₀.₇Y₀.₃O₁.₁₅", "formula": "Be42Y18O69", "method": "Quenched from the melt with the learned potential PET-MAD, which also gave the vibrations, and relaxed with its cell in r²SCAN (our DFT code). The gap with vibrations is from one snapshot, so its difference from the gap at rest is noisy. A gap is at Γ. It passes over one filled level for every 20 anions, and up to as many empty ones that are spread over fewer than ten atoms. The optical permittivity is from r²SCAN in VASP.", "check_against_measurements": {"summary": "This method failed its check, against 20 barriers for holes by photoemission on MoS₂ and WS₂ of one or more layers. A change of insulator was 1.31 eV off (root mean square), where 0.5 was allowed and predicting no change gives 1.28. The values were 1.0 eV off, and the worst, one each of TiO₂ and ZnO, 2.5 eV. Three changes of channel on silica were 0.95 eV off, against 0.57. Six conduction edges by internal photoemission were from 0.4 eV too low to 1.4 eV too high. These figures are from before hydrogen was tethered to the anions in the melt. The channel's gap, which the barrier for electrons subtracts, is unchecked, as are the density, the permittivity and the bonds.", "properties": {}}, "caveats": ["By our own rule, a cell is partly crystallised if its cations' strongest Bragg peak is over half a perfect crystal's. Glassy ones have 0.15 to 0.4 of it, and some lie between.", "The hybrid's gaps of these glasses can miss those of real films by about 2 eV either way. Silica's is 9.9 eV against a measured 8.9 (Afanas'ev and Stesmans, 2000)."], "quench_ps": 14.7, "partly_crystallised": false, "density_g_cm3": 3.678, "optical_permittivity_zz": 3.157, "gap_ev": {"r2scan": 4.588, "hse06": 5.665, "dielectric_dependent_pbe0": 7.029, "dielectric_dependent_pbe0_with_vibrations": 7.033}, "cations": {"Be": {"anions_around": 3.5, "median_bond_angstrom": 1.589}, "Y": {"anions_around": 7.056, "median_bond_angstrom": 2.33}}, "largest_force_left_ev_angstrom": 0.045, "structure_from_learned_potential": {"lattice_angstrom": [[11.159, 0.0, 0.0], [0.0, 11.159, 0.0], [0.0, 0.0, 11.159]], "sites_fractional": [["O", 0.0317, 0.3451, 0.9533], ["O", 0.0568, 0.5566, 0.8594], ["O", 0.3124, 0.8989, 0.2408], ["Be", 0.2279, 0.0066, 0.23], ["O", 0.6551, 0.4432, 0.3891], ["Be", 0.3197, 0.6038, 0.8659], ["O", 0.7446, 0.1899, 0.8085], ["O", 0.7094, 0.7796, 0.9364], ["Be", 0.4094, 0.6403, 0.3966], ["O", 0.6203, 0.9883, 0.9426], ["O", 0.9468, 0.8588, 0.9587], ["O", 0.2263, 0.1253, 0.2957], ["O", 0.6044, 0.1462, 0.6286], ["O", 0.606, 0.2255, 0.9858], ["Y", 0.4609, 0.7657, 0.6881], ["O", 0.7494, 0.5711, 0.5442], ["O", 0.6182, 0.6452, 0.1303], ["Be", 0.3961, 0.305, 0.743], ["O", 0.5228, 0.3346, 0.7959], ["Y", 0.2047, 0.6898, 0.5476], ["Be", 0.5568, 0.7611, 0.1793], ["Be", 0.1287, 0.3999, 0.4249], ["O", 0.3977, 0.0435, 0.9788], ["Y", 0.2906, 0.2189, 0.4655], ["Be", 0.7528, 0.7586, 0.7952], ["Be", 0.6821, 0.9719, 0.1787], ["Y", 0.2928, 0.8761, 0.0151], ["Y", 0.825, 0.0146, 0.9068], ["Be", 0.6989, 0.6894, 0.5858], ["O", 0.3475, 0.1834, 0.7913], ["O", 0.8667, 0.6727, 0.096], ["Be", 0.7754, 0.329, 0.174], ["Be", 0.6093, 0.8585, 0.9751], ["Be", 0.3273, 0.7715, 0.2885], ["O", 0.464, 0.743, 0.2977], ["Be", 0.5138, 0.9998, 0.0422], ["O", 0.2173, 0.7036, 0.9351], ["Y", 0.705, 0.967, 0.5851], ["Y", 0.8911, 0.4854, 0.9916], ["Be", 0.9683, 0.3424, 0.2914], ["O", 0.4442, 0.6657, 0.8582], ["O", 0.9931, 0.0004, 0.7517], ["O", 0.0506, 0.762, 0.7587], ["Be", 0.5229, 0.1297, 0.5126], ["O", 0.1273, 0.3549, 0.7312], ["Be", 0.0455, 0.8914, 0.8522], ["Y", 0.7009, 0.247, 0.4067], ["O", 0.197, 0.1748, 0.9779], ["Y", 0.1929, 0.3459, 0.0957], ["Be", 0.3833, 0.4404, 0.0243], ["Be", 0.7537, 0.6177, 0.1701], ["Y", 0.9946, 0.629, 0.2563], ["O", 0.0889, 0.5395, 0.1032], ["O", 0.2355, 0.3713, 0.3429], ["Y", 0.4903, 0.9534, 0.3324], ["Be", 0.1631, 0.5796, 0.9916], ["Be", 0.5128, 0.3259, 0.9501], ["O", 0.9745, 0.8147, 0.3084], ["Be", 0.2287, 0.4565, 0.6659], ["Be", 0.1527, 0.6717, 0.8099], ["O", 0.1951, 0.0783, 0.5903], ["O", 0.5209, 0.4573, 0.0048], ["O", 0.2606, 0.6797, 0.3603], ["O", 0.1631, 0.9619, 0.8938], ["Y", 0.152, 0.134, 0.7801], ["Be", 0.0548, 0.3706, 0.6073], ["O", 0.4899, 0.2616, 0.4606], ["O", 0.3838, 0.2924, 0.0049], ["O", 0.6578, 0.8559, 0.2554], ["Y", 0.5365, 0.1025, 0.8088], ["Be", 0.6004, 0.1861, 0.1192], ["Be", 0.091, 0.1601, 0.2715], ["Y", 0.9596, 0.9486, 0.1701], ["O", 0.2718, 0.4908, 0.9467], ["O", 0.4303, 0.6411, 0.5377], ["O", 0.8471, 0.6519, 0.8536], ["Y", 0.9997, 0.0876, 0.512], ["Be", 0.9384, 0.8904, 0.6813], ["O", 0.7731, 0.6474, 0.316], ["O", 0.9408, 0.8948, 0.5396], ["Be", 0.7342, 0.2084, 0.6619], ["O", 0.5027, 0.8458, 0.067], ["Be", 0.3341, 0.1724, 0.9525], ["O", 0.1473, 0.4882, 0.5442], ["O", 0.6812, 0.791, 0.4893], ["Be", 0.8019, 0.4569, 0.6045], ["Y", 0.5125, 0.4477, 0.5355], ["O", 0.7896, 0.9999, 0.109], ["O", 0.4334, 0.5058, 0.3623], ["Be", 0.6605, 0.3585, 0.7713], ["O", 0.6384, 0.2793, 0.209], ["Be", 0.8531, 0.7503, 0.977], ["O", 0.7063, 0.3589, 0.6369], ["O", 0.7301, 0.4188, 0.8761], ["Be", 0.0853, 0.4157, 0.8469], ["O", 0.2481, 0.5977, 0.7301], ["O", 0.7695, 0.4744, 0.1501], ["Be", 0.9618, 0.2375, 0.0251], ["Y", 0.5596, 0.4652, 0.2069], ["O", 0.2961, 0.8524, 0.6035], ["O", 0.0117, 0.6688, 0.4778], ["O", 0.9836, 0.103, 0.9974], ["O", 0.8305, 0.2827, 0.0426], ["O", 0.3525, 0.4589, 0.1609], ["O", 0.936, 0.4471, 0.5981], ["O", 0.3449, 0.3777, 0.6361], ["O", 0.5506, 0.9325, 0.7043], ["Be", 0.326, 0.4574, 0.2934], ["Be", 0.7333, 0.2758, 0.9357], ["O", 0.8087, 0.8726, 0.7358], ["Be", 0.736, 0.5494, 0.4084], ["Be", 0.2984, 0.9841, 0.5707], ["O", 0.0101, 0.4591, 0.3629], ["Be", 0.1198, 0.0603, 0.0032], ["O", 0.0477, 0.2704, 0.198], ["O", 0.652, 0.6903, 0.7171], ["O", 0.6233, 0.0603, 0.4204], ["Be", 0.0039, 0.5303, 0.5031], ["O", 0.4029, 0.0442, 0.4945], ["O", 0.8443, 0.2974, 0.2947], ["Y", 0.6165, 0.5958, 0.9149], ["O", 0.9993, 0.0721, 0.3213], ["Be", 0.967, 0.7972, 0.4452], ["Be", 0.9716, 0.6562, 0.8066], ["O", 0.0872, 0.277, 0.5007], ["O", 0.1505, 0.9819, 0.1188], ["Be", 0.7108, 0.7694, 0.3546], ["O", 0.5633, 0.0549, 0.1655], ["O", 0.8219, 0.1491, 0.5637]]}, "structure_after_r2scan": {"lattice_angstrom": [[11.552, 0.021, 0.135], [0.021, 11.069, 0.074], [0.135, 0.074, 10.887]], "sites_fractional": [["O", 0.0318, 0.3526, 0.9676], ["O", 0.0515, 0.5579, 0.8567], ["O", 0.3125, 0.8993, 0.2429], ["Be", 0.2268, 0.006, 0.2334], ["O", 0.6499, 0.4433, 0.3882], ["Be", 0.3187, 0.6017, 0.8635], ["O", 0.7461, 0.1868, 0.8033], ["O", 0.7142, 0.7784, 0.9395], ["Be", 0.4175, 0.6408, 0.4081], ["O", 0.6242, 0.9896, 0.9407], ["O", 0.9456, 0.8606, 0.9585], ["O", 0.2279, 0.1306, 0.2917], ["O", 0.607, 0.1493, 0.6204], ["O", 0.6044, 0.2277, 0.9785], ["Y", 0.4622, 0.7665, 0.6842], ["O", 0.7564, 0.5695, 0.543], ["O", 0.6161, 0.6402, 0.1284], ["Be", 0.3935, 0.3062, 0.7397], ["O", 0.5202, 0.3403, 0.7815], ["Y", 0.1812, 0.7023, 0.5635], ["Be", 0.5566, 0.758, 0.177], ["Be", 0.1233, 0.4006, 0.4288], ["O", 0.4005, 0.0395, 0.9742], ["Y", 0.2928, 0.2206, 0.4664], ["Be", 0.7554, 0.7612, 0.7934], ["Be", 0.6809, 0.9741, 0.1771], ["Y", 0.2919, 0.8778, 0.0159], ["Y", 0.8264, 0.0201, 0.9086], ["Be", 0.6957, 0.6856, 0.5829], ["O", 0.35, 0.1812, 0.7864], ["O", 0.8655, 0.6593, 0.0857], ["Be", 0.7717, 0.3263, 0.1668], ["Be", 0.6151, 0.8584, 0.9727], ["Be", 0.3322, 0.7729, 0.2991], ["O", 0.4642, 0.7426, 0.2959], ["Be", 0.5132, 0.9944, 0.0387], ["O", 0.2197, 0.703, 0.9419], ["Y", 0.7047, 0.9666, 0.5789], ["Y", 0.8781, 0.4827, 0.9716], ["Be", 0.9625, 0.3399, 0.2978], ["O", 0.4401, 0.6602, 0.8545], ["O", 0.9949, 0.0056, 0.7473], ["O", 0.0613, 0.7627, 0.7586], ["Be", 0.5209, 0.1276, 0.5071], ["O", 0.1297, 0.3554, 0.7406], ["Be", 0.0474, 0.8932, 0.8507], ["Y", 0.698, 0.2452, 0.4058], ["O", 0.2017, 0.1742, 0.9806], ["Y", 0.1946, 0.3436, 0.1095], ["Be", 0.3834, 0.4339, 0.0248], ["Be", 0.7496, 0.6098, 0.1627], ["Y", 0.9802, 0.6259, 0.2532], ["O", 0.112, 0.5493, 0.1275], ["O", 0.2297, 0.3758, 0.3454], ["Y", 0.4902, 0.9511, 0.3284], ["Be", 0.1883, 0.585, 0.0195], ["Be", 0.5116, 0.326, 0.9448], ["O", 0.9557, 0.8131, 0.3028], ["Be", 0.2259, 0.4575, 0.6662], ["Be", 0.1492, 0.6647, 0.8224], ["O", 0.1996, 0.0749, 0.5891], ["O", 0.5166, 0.4559, 0.0017], ["O", 0.2767, 0.6882, 0.3911], ["O", 0.1618, 0.962, 0.8931], ["Y", 0.1584, 0.1372, 0.7795], ["Be", 0.0552, 0.3751, 0.6182], ["O", 0.4861, 0.259, 0.4552], ["O", 0.3868, 0.2889, 0.9988], ["O", 0.6551, 0.852, 0.2472], ["Y", 0.5374, 0.1017, 0.8041], ["Be", 0.6003, 0.184, 0.1145], ["Be", 0.0958, 0.1605, 0.2795], ["Y", 0.9583, 0.9594, 0.1717], ["O", 0.2735, 0.4901, 0.953], ["O", 0.4761, 0.6398, 0.5384], ["O", 0.8524, 0.6591, 0.8405], ["Y", 0.0009, 0.0907, 0.5241], ["Be", 0.9292, 0.9026, 0.6807], ["O", 0.769, 0.6418, 0.3081], ["O", 0.9401, 0.8963, 0.5394], ["Be", 0.7348, 0.207, 0.6568], ["O", 0.505, 0.8422, 0.0611], ["Be", 0.3355, 0.1703, 0.9492], ["O", 0.1397, 0.4922, 0.5492], ["O", 0.6904, 0.7909, 0.4842], ["Be", 0.8054, 0.4559, 0.6075], ["Y", 0.5127, 0.4426, 0.5401], ["O", 0.7901, 0.0112, 0.1151], ["O", 0.4279, 0.5038, 0.3691], ["Be", 0.6546, 0.3634, 0.7607], ["O", 0.6402, 0.2744, 0.2063], ["Be", 0.855, 0.7494, 0.9719], ["O", 0.7095, 0.3558, 0.6282], ["O", 0.7218, 0.4213, 0.8658], ["Be", 0.0884, 0.4209, 0.8572], ["O", 0.2456, 0.5962, 0.7322], ["O", 0.7603, 0.4684, 0.1364], ["Be", 0.9598, 0.2398, 0.0209], ["Y", 0.5547, 0.4602, 0.2078], ["O", 0.2993, 0.8494, 0.6099], ["O", 0.0049, 0.67, 0.4779], ["O", 0.9898, 0.1054, 0.9989], ["O", 0.8279, 0.277, 0.0294], ["O", 0.3559, 0.4506, 0.1648], ["O", 0.9361, 0.4473, 0.613], ["O", 0.3385, 0.3788, 0.6332], ["O", 0.5502, 0.9335, 0.6985], ["Be", 0.3248, 0.459, 0.2996], ["Be", 0.7296, 0.2738, 0.9263], ["O", 0.8064, 0.8844, 0.7389], ["Be", 0.7316, 0.5469, 0.4071], ["Be", 0.3012, 0.9817, 0.5707], ["O", 0.0028, 0.4563, 0.3703], ["Be", 0.1222, 0.0609, 0.006], ["O", 0.0483, 0.2712, 0.2108], ["O", 0.655, 0.6953, 0.7198], ["O", 0.6202, 0.0572, 0.413], ["Be", 0.9983, 0.5302, 0.5073], ["O", 0.4036, 0.0424, 0.4926], ["O", 0.8407, 0.2992, 0.2898], ["Y", 0.609, 0.5998, 0.9145], ["O", 0.0107, 0.0676, 0.3308], ["Be", 0.9562, 0.7973, 0.4436], ["Be", 0.9756, 0.6592, 0.7987], ["O", 0.0867, 0.2773, 0.5114], ["O", 0.1498, 0.9782, 0.1236], ["Be", 0.7136, 0.7674, 0.3463], ["O", 0.5617, 0.0531, 0.1607], ["O", 0.8195, 0.1441, 0.5575]]}, "run_times": ["r²SCAN and HSE06 on the channel in our DFT code, 2 runs (3 to 12 atoms): 8 to 30 s each on 16 vCPUs (AMD EPYC, Intel Xeon).", "melt, quench and vibrations of the glass with PET-MAD, 6 runs (129 atoms): 2,192 to 3,341 s each on 4 vCPUs (AMD EPYC).", "r²SCAN relaxation of the glass in our DFT code, 6 runs (129 atoms): 73 to 225 s each on 16 vCPUs (AMD EPYC, Intel Xeon).", "levels of the glass in our DFT code, once with HSE06 and twice with dielectric-dependent PBE0, 6 runs (129 atoms): 179 to 435 s each on 16 vCPUs (AMD EPYC, Intel Xeon).", "melt and quench of the film with PET-MAD, 16 runs (154 atoms): 1,978 to 3,199 s each on 4 vCPUs (AMD EPYC).", "relaxation of the sheet on the film with PET-MAD and D3, 16 runs (190 atoms): 588 to 1,323 s each on 4 vCPUs (AMD EPYC).", "r²SCAN+rVV10 relaxation of the stack in our DFT code, 16 runs (190 atoms): 67 to 285 s each on 16 vCPUs (AMD EPYC)."]}